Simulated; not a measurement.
{"formula": "LaNiZn2Al", "space_group": "Imm2", "property": "electric field gradients and quadrupole couplings", "method": {"name": "r²SCAN", "program": "our DFT code", "known_error": "In our tests on 74 crystals, 83 quadrupole couplings of various elements lay typically 10% from the measured ones, and within 25% four times in five, though small ones can be far off."}, "notes": ["The gradients are for atoms at rest. Vzz is the tensor's principal value of largest size. A coupling is the size of eQVzz/h, for the isotope's tabulated quadrupole moment Q (Stone, IAEA, INDC(NDS)-0833, 2021). A site's number counts its element's sites in the structure's order.", "The gradient at Ni is less sure than the known error says. In our repeats of gradients over 0.3 × 10²¹ V/m² that passed our other checks, our DFT code's and VASP's sizes differed by over a quarter at 17 of 48 sites of Ni and 12 of 44 of Ir, against 4% of all others."], "caution": "Some of these results are doubtful; see the notes after them.", "values": {"sites": {"La": {"Vzz_1e21_V_per_m2": 8.22, "asymmetry": 0.13, "isotope": "139La", "quadrupole_coupling_size_MHz": 40.9, "highest_NQR_line_MHz": 8.75}, "Ni": {"Vzz_1e21_V_per_m2": 1.86, "asymmetry": 0.13, "isotope": "61Ni", "quadrupole_coupling_size_MHz": 7.3, "highest_NQR_line_MHz": 3.66}, "Zn1": {"Vzz_1e21_V_per_m2": 2.91, "asymmetry": 0.4, "isotope": "67Zn", "quadrupole_coupling_size_MHz": 8.57, "highest_NQR_line_MHz": 2.5}, "Zn2": {"Vzz_1e21_V_per_m2": 3.2, "asymmetry": 0.26, "isotope": "67Zn", "quadrupole_coupling_size_MHz": 9.43, "highest_NQR_line_MHz": 2.79}, "Al": {"Vzz_1e21_V_per_m2": -1.43, "asymmetry": 0.83, "Vzz_axis": "along c", "isotope": "27Al", "quadrupole_coupling_size_MHz": 5.08, "highest_NQR_line_MHz": 1.38}}}, "structure": {"cell": {"a": 4.057, "b": 4.236, "c": 10.779}, "sites": [["La", "2a", 0, 0, 0], ["Ni", "2a", 0, 0, 0.3838], ["Zn", "2a", 0, 0, 0.6127], ["Zn", "2b", 0, 0.5, 0.2609], ["Al", "2b", 0, 0.5, 0.7595]], "relaxed_in": "r²SCAN", "starting_structure": "a calculated one from the Alexandria database"}, "ground_state": {"method": "r²SCAN", "program": "our DFT code", "energy_above_hull_meV_per_atom": 112, "magnetic_order": "none"}, "notes_on_the_results": {"notes": ["By Löwdin's projections, Al's p orbital along the axis of Vzz holds 0.96 electrons, and the two across it 0.95 each on average. These counts move charge from anions to cations, so they compare only between sites with like neighbours, and to about 0.03 electron. In our tests an imbalance of under 0.2 electron followed the gradient poorly.", "At La, Ni, Zn1 and Zn2, a coarser mesh of k-points may change the gradient by up to a quarter, or by 0.04 × 10²¹ V/m² where it is small.", "Where the asymmetry is near 1, Vzz's sign and axis say little."]}, "run_times": {"this_property": ["Our DFT code, r²SCAN single point with electric field gradients (5 atoms, 4,500 k-points): 21 s on 16 vCPUs (AMD EPYC).", "Our DFT code, r²SCAN single point with electric field gradients (5 atoms, 2,048 k-points): 60 s on 4 vCPUs (Intel Xeon).", "Our DFT code, r²SCAN single point (5 atoms, 960 k-points): 41 s on 4 vCPUs (Intel Xeon).", "Together these used 12 vCPU-minutes."]}}